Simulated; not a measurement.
{"formula": "BiMnO(AsO4)", "space_group": "P-1", "property": "surface energy and band edges", "of": {"face": "(1 0 0)", "termination": "BiO, with O at 0.64 Å beneath it as cut"}, "method": {"name": "r²SCAN+U (U = 1.7 eV on Mn) on a slab, with HSE06 for the band edges that are marked so", "program": "dft", "known_error": "Magnets with a gap are untested, and on ten faces of other crystals ionisation energies were on average 0.8 eV too low in r²SCAN and 0.4 eV off in HSE06, and up to 1.7 and 1.1 too low. No slab in those tests had a U."}, "notes": ["The slab was started in the crystal's magnetic order, and no other was tried at the face.", "The band edges are the crystal's own, and leave out the face's states in the gap.", "The moments are sizes, for each element's outermost atoms, however deep those lie. Each is within a sphere whose radius is about 0.4 of its atom's shortest bond, so a change in that bond at the face changes the value by that alone.", "The cut breaks 4.4 Bi–O (2.25 Å) and 4.4 Mn–O (2.18 Å) bonds per nm², for the two new faces together.", "With a U, the d or f electrons at a face may have several states, and no other was sought.", "The slab is bare and stoichiometric. A learned potential (PET-OMat) chose its cut and starting positions, from which r²SCAN+U relaxed it, with its middle held. A reconstruction may have been missed.", "The remaining notes are on the crystal's structure and ground state.", "In our tests on oxides of divalent Mn or Ni, the gap in r²SCAN with a U was mostly too narrow, by up to 1.8 eV.", "With spin–orbit coupling a gap in r²SCAN+U is usually too narrow, so it needn't be nearer the real one than the gap without.", "r²SCAN+U can choose the wrong magnetic order, or give one to a crystal that really has none."], "caution": "The crystal's structure or ground state is in some doubt; see the notes after the results.", "values": {"surface_energy_J_per_m2": 0.48, "ionisation_energy_eV": 5.02, "electron_affinity_eV": 2.29, "ionisation_energy_hse06_eV": 5.61, "electron_affinity_hse06_eV": 1.99, "gap_at_face_eV": 2.53, "filled_surface_states_above_valence_top_eV": 0.2, "tensile_surface_stress_averaged_over_directions_N_per_m": 0.2, "outer_atoms_move_out_from_slab_middle_A": {"Bi": -0.15, "O": -0.03}, "moment_within_spheres_of_topmost_atoms_μB": {"Mn": 4.14}, "their_moment_within_spheres_in_the_crystal_μB": {"Mn": 4.22}}, "structure": {"cell": {"a": 5.383, "b": 6.922, "c": 6.917, "alpha": 109.42, "beta": 96.45, "gamma": 109.05}, "sites": [["Bi", "2i", 0.0881, 0.027, 0.2565], ["Mn", "2i", 0.3269, 0.7159, 0.8669], ["As", "2i", 0.3489, 0.6193, 0.3224], ["O", "2i", 0.0967, 0.3752, 0.2828], ["O", "2i", 0.2218, 0.7245, 0.1637], ["O", "2i", 0.2637, 0.0469, 0.003], ["O", "2i", 0.3679, 0.407, 0.7397], ["O", "2i", 0.429, 0.7917, 0.5819]], "relaxed_in": "r²SCAN+U (U = 1.7 eV on Mn)", "starting_structure": "a calculated one from the Materials Project", "slab": {"atoms": 160, "thickness_A": 24.6, "surface_cell": {"a": 6.92, "b": 13.25, "gamma": 79.9}}}, "ground_state": {"method": "r²SCAN+U", "program": "dft", "energy_above_hull_meV_per_atom": 0, "magnetic_order": "antiferromagnetic"}, "notes_on_the_results": {"notes": ["The values leave out spin–orbit coupling, which takes the crystal's gap from 2.73 to 2.49 eV, and can move both band edges.", "The remaining notes are on the crystal's structure and ground state.", "The ground state's band edges weren't searched for again with spin–orbit coupling, so its gap with that may be too wide."]}, "run_times": {"this_property": ["The learned potential PET-OMat, first guess at the structure, which DFT may not use (32 atoms): 17 s on 4 vCPUs (AMD EPYC).", "The learned potential PET-OMat, screening and relaxations of candidate slabs, 4 runs: from 1.9 min (at most 96 atoms, 1 face) to 7.3 min (at most 96 atoms, 11 faces) on 16 vCPUs, summing to 17 min.", "r²SCAN+U relaxation in a fixed cell, 8 runs (spin-polarised, cell with vacuum): from 59 s (64 atoms, 4 k-points, 8 steps) to 5.8 min (160 atoms, 6 k-points, 7 steps) on 16 vCPUs (AMD EPYC), summing to 19 min.", "r²SCAN+U single point, 15 runs (spin-polarised): from 17 s (32 atoms, 24 k-points) to 2.8 min (160 atoms, 6 k-points, cell with vacuum) on 16 vCPUs (AMD EPYC), summing to 15 min.", "r²SCAN+U single point with band energies, 5 runs (spin-polarised): from 14 s (32 atoms, 18 k-points, bands at 1 k-point) to 6.7 min (160 atoms, 6 k-points, bands at 17 k-points, cell with vacuum) on 16 vCPUs (AMD EPYC), summing to 16 min.", "HSE06 single point with band energies (32 atoms, 18 k-points, bands at 3 k-points, spin-polarised): 2.2 min on 16 vCPUs (Intel Xeon).", "HSE06 single point, 4 runs (spin-polarised, cell with vacuum): from 3.1 min (64 atoms, 4 k-points) to 3.7 min (96 atoms, 2 k-points) on 16 vCPUs (AMD EPYC), summing to 14 min.", "Together these used 22 vCPU-hours.", "These runs were for 4 cuts of its faces together."]}}